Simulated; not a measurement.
{"formula": "TiCo4Ga5", "space_group": "P4/mmm", "property": "relaxed structure and formation energy", "method": {"name": "r²SCAN", "program": "dft", "known_error": "On magnetic metals in our tests, it missed measured formation enthalpies by 0.08 eV per atom and volumes by 2% on average. Its competing phases and elements may have used any of our builds. Put on one zero, their energies agreed within 0.13 meV per atom in nine of ten, but about one magnetic run in fifty ended in another state."}, "notes": ["A learned potential took the relaxation's first steps, and DFT finished it. No distortion of lower symmetry was looked for, except any that an order of spins or orbitals brings, so the crystal may be unstable against one.", "The hull is built from a list of measured and predicted phases of these elements, in the same method. Most of those were relaxed by a learned potential and then loosely by DFT, which in a few left the potential's cell as it was.", "In our tests the cohesive energies of 22 transition metals missed by 0.4 eV per atom on average, and a compound carries its elements' errors in proportion.", "The states at the Fermi level are averaged over about 0.1 eV.", "A label such as Co1 counts that element's sites, in the structure's order.", "The formation energy is relative to ω-Ti (lower in r²SCAN than its usual form), ferromagnetic fcc Co (lower in r²SCAN than its usual form) and α-Ga.", "Our list of phases has no other structure of this formula, so none was compared.", "r²SCAN puts the magnetic metals Cr, Fe and Co too low in energy beside many of their compounds, so one that has been made can seem unstable, most of all where that element is among its competing phases. In our tests, the formation energies of CoSb, Co₂P, Zr₂Co, HfCo₂, FeGe, FeSi and Cr₃Si lay about 0.1 to 0.2 eV per atom above measured ones, but those of Pt's alloys with Cr or Fe (CrPt₃, FePt, FePt₃ and Fe₃Pt) lay about as far below.", "r²SCAN can give a metal moments that are too large, or that the real one lacks, and can choose the wrong order."], "caution": "Some of these results are doubtful; see the notes after them.", "structure": {"cell": {"a": 2.849, "c": 15.3}, "sites": [["Ti", "1a", 0, 0, 0], ["Co", "2g", 0, 0, 0.2188], ["Co", "2g", 0, 0, 0.4065], ["Ga", "1d", 0.5, 0.5, 0.5], ["Ga", "2h", 0.5, 0.5, 0.1243], ["Ga", "2h", 0.5, 0.5, 0.3122]], "relaxed_in": "r²SCAN", "before_relaxation": {"source": "a calculated one from the Alexandria database", "space_group": "P4/mmm", "cell": {"a": 2.854, "c": 15.602}, "sites": [["Ti", "1a", 0, 0, 0], ["Co", "2g", 0, 0, 0.2192], ["Co", "2g", 0, 0, 0.4065], ["Ga", "1d", 0.5, 0.5, 0.5], ["Ga", "2h", 0.5, 0.5, 0.1235], ["Ga", "2h", 0.5, 0.5, 0.3116]]}}, "values": {"formation_energy_eV_per_atom": -0.246, "energy_above_hull_meV_per_atom": 80, "cohesive_energy_eV_per_atom": 4.02, "band_gap_eV": 0.0, "states_at_fermi_level_per_eV_per_atom": 0.45, "unenhanced_sommerfeld_coefficient_mJ_per_K2_per_mol_of_atoms": 1.06, "density_g_per_cm3": 8.45, "volume_Å3_per_atom": 12.42, "magnetic_order": "antiferromagnetic", "kind_of_order_is_decided_in_this_method": true, "net_moment_μB_per_formula_unit": 0.0, "dimensions_of_bonding": 3, "is_polar": false, "nearest_neighbours_Å": {"Co–Ga": 2.47, "Ti–Ga": 2.77}, "neighbours": {"Ti": "8 Ga at 2.77 Å and 4 Ti at 2.85 Å [cuboctahedron]", "Co1": "8 Ga (4 at 2.47 and 4 at 2.48 Å) and 5 Co (4 at 2.85 and 1 at 2.87 Å)", "Co2": "8 Ga (4 at 2.47 and 4 at 2.48 Å) and 6 Co (4 at 2.85, 1 at 2.86 and 1 at 2.87 Å)", "Ga1": "8 Co at 2.47 Å and 6 Ga (4 at 2.85 and 2 at 2.87 Å)", "Ga2": "4 Co at 2.48 Å, 4 Ti at 2.77 Å and 5 Ga (4 at 2.85 and 1 at 2.87 Å)", "Ga3": "8 Co (4 at 2.47 and 4 at 2.48 Å) and 6 Ga (4 at 2.85 and 2 at 2.87 Å)"}, "shortest_distances_of_other_pairs_Å": {"Ti–Co": 3.35}, "lowest_mixture_of_other_formulas": [{"formula": "CoGa2", "space_group": "P4/mmm", "share_of_atoms": 0.6, "formation_energy_eV_per_atom": -0.204, "structure_is_by_analogy": true}, {"formula": "Co2TiGa", "space_group": "Fm-3m", "share_of_atoms": 0.4, "formation_energy_eV_per_atom": -0.509, "structure_is_from": "the Materials Project"}], "energy_above_that_mixture_meV_per_atom": 80}, "notes_on_the_results": {"notes": ["In its magnetic order, a distortion strains the crystal by up to 1.2%, which is averaged out in the structure that is given."]}, "run_times": {"relaxation_and_ground_state": ["The learned potential PET-OMat, first guess at the structure, which DFT may not use (10 atoms): 7 s on 4 vCPUs (Intel Xeon).", "r²SCAN single point, 9 runs (10 atoms): from 20 s (392 k-points, light settings) to 64 s (392 k-points, spin-polarised, light settings) on 4 vCPUs, summing to 4.8 min.", "r²SCAN single point, 24 runs (spin-polarised): from 11 s (10 atoms, 784 k-points) to 48 s (20 atoms, 392 k-points) on 16 vCPUs, summing to 7.9 min.", "r²SCAN relaxation, 5 runs (spin-polarised): from 14 s (10 atoms, 324 k-points, 6 steps) to 48 s (20 atoms, 160 k-points, 5 steps) on 16 vCPUs (AMD EPYC), summing to 2.4 min.", "r²SCAN single point, 6 runs (20 atoms, spin-polarised, light settings): from 20 s (200 k-points) to 56 s (196 k-points) on 16 vCPUs (AMD EPYC), summing to 3.2 min.", "r²SCAN relaxation (20 atoms, 243 k-points, spin-polarised, 6 steps): 2.5 min on 16 vCPUs (Intel Xeon).", "r²SCAN single point with band energies (20 atoms, 392 k-points, bands at 174 k-points, spin-polarised): 61 s on 16 vCPUs (AMD EPYC).", "Together these used 4.9 vCPU-hours."]}}